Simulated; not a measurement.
{"reaction": "As(NEt2)3 + H2O → As(NEt2)2(OH) + HNEt2", "what": "Exchange of NEt2 in tris(diethylamino)arsine with H2O, in the gas", "ligands": {"NEt2": "diethylamido", "OH": "hydroxo"}, "about": "Each species is calculated as one uncharged molecule in vacuum, in its lowest form found, whatever its form in a real solid, liquid or vapour. Molecules are chosen to fill series, and some have never been made.", "series": ["Exchange of NEt2 in M(NEt2)3 with H2O, in the gas", "Exchange of X in AsX3 with H2O, in the gas"], "method": {"program": "The DFT code, in Gaussian basis sets, with all electrons and scalar relativity (X2C).", "structures": "Shapes, conformers and spins were searched with the learned potential OrbMol-v2. The lowest few of each spin were then relaxed in PBE0-D3(BJ), which also gave the harmonic vibrations. That used x2c-TZVPPall on C and H, and the energies' basis on other atoms.", "energies": "Single points on those structures, each with a search for lower electronic states, in x2c-TZVPPall (quadruple zeta from K on) with added diffuse functions, and with no counterpoise correction. Open shells are unrestricted, and so is a singlet where that lowers it. Each species has the spin that is lowest in ωB97M-V, which is the main method. ωB97M(2) is a double hybrid.", "CCSD(T)": "On restricted Hartree–Fock orbitals, in x2c-TZVPPall, plus MP2's change on going to x2c-QZVPPall with added diffuse functions. Hf to Hg instead have cc-pwCVTZ-PP and cc-pwCVQZ-PP, with core potentials. The valence is correlated, with any shells just under it, and the rest is frozen. It isn't extrapolated to a complete basis.", "thermal_terms": "An ideal gas at 1 bar, of rigid rotors with PBE0-D3(BJ)'s unscaled harmonic vibrations. The entropy of modes under about 100 cm⁻¹ is damped by Grimme's formula. Only one conformer counts, so entropies and free energies of floppy molecules are rough. All the methods share these terms, and the spin–orbit shift.", "charges_and_bond_orders": "Intrinsic charges and spin populations come from the DFT code's own form of intrinsic atomic orbitals, and bond orders are Wiberg–Mayer indices in similar orbitals.", "spin_orbit_coupling": "Only degenerate radicals' first-order lowering is counted, from their PBE0 orbitals, or for a free atom from the DFT code's built-in PBE atom."}, "check_against_measurements": "This reaction counts as unchecked, as the check had too few cases like it. On 30 measured exchange enthalpies (nearly all the mean, per ligand, of replacing all of a centre's halides, methyls or hydrides with HF or water), ωB97M-V is off by a mean of 5 kJ/mol (11%), and passes the marks that were set beforehand.", "check_of_the_search": "Of 139 random reactions that were searched again, with 2.5 times the effort and other random starts, 0 of 263 species and 2 of 32 saddles came out over 4 kJ/mol lower. The largest fall in a barrier was 41 kJ/mol (13%). The reaction enthalpies moved by a mean of 0.1 kJ/mol (0.04%). That leaves out 1 whose repeat hadn't ended.", "products_less_reactants": {"enthalpy_at_298_K_kJ_per_mol": {"ωB97M-V": -24.1, "PBE0-D3(BJ)": -21.6, "r²SCAN-D4": -30.0, "ωB97M(2)": -23.9, "CCSD(T)": -18.6}, "agreement": "The 5 values agree on its sign. They span 11 kJ/mol, or 47% of ωB97M-V's.", "its_parts_kJ_per_mol": {"ωB97M-V electronic energy": -26.4, "spin–orbit shift": 0.0, "PBE0-D3(BJ) zero-point energy": 6.4, "heating to 298 K": -4.2}, "PBE0-D3(BJ)_entropy_at_298_K_J_per_mol_K": 43, "ωB97M-V_Gibbs_energy_at_1_bar_kJ_per_mol": {"298 K": -37, "500 K": -47, "700 K": -56}, "D3(BJ)_dispersion's_part_of_PBE0's_value_kJ_per_mol": 25.2}, "barrier": {"path": "One step, in the reactant's spin, in which one molecule of the co-reactant binds to the centre, and passes a hydrogen to the leaving ligand's donor atom. No other mechanism was searched, and one may be faster. Any complex of the two reactants isn't calculated here. Where a Lewis acid meets a base such as NH3 or H2O, the barrier from their complex can be higher by 100 kJ/mol or more.", "search": "It's the lowest found in 48 tries with the learned potential OrbMol-v2, refined in PBE0-D3(BJ). Only the potential's own saddle, which lies close by, was followed downhill to both sides.", "check_against_measurements": "This kind of step is unchecked, as the check had no such case. A check on 9 measured activation energies (of β-hydride elimination from alkyls of B, Al and Ga, and of the decay of SiH4, Si2H6 and GeH4) missed its marks, as only 5 gave a saddle in PBE0. With ωB97M-V added for such saddles, 9 of the same cases give one, and ωB97M-V is off by a mean of 10 kJ/mol (6.3%), and most on Si2H6, whose saddle lies under its products. Its changes between like molecules are 83% off, and too few are clear for a verdict.", "from_the_separate_reactants_to_the_saddle_without_tunnelling": {"enthalpy_at_298_K_kJ_per_mol": {"ωB97M-V": 68.0, "PBE0-D3(BJ)": 63.0, "r²SCAN-D4": 51.2, "ωB97M(2)": 69.1}, "agreement": "The 4 values agree on its sign. They span 18 kJ/mol, or 26% of ωB97M-V's.", "its_parts_kJ_per_mol": {"ωB97M-V electronic energy": 66.6, "spin–orbit shift": 0.0, "PBE0-D3(BJ) zero-point energy": 7.9, "heating to 298 K": -6.4}, "PBE0-D3(BJ)_entropy_at_298_K_J_per_mol_K": -170, "ωB97M-V_Gibbs_energy_at_1_bar_kJ_per_mol": {"298 K": 119, "500 K": 152, "700 K": 185}, "D3(BJ)_dispersion's_part_of_PBE0's_value_kJ_per_mol": -14.9}, "saddle_in_PBE0-D3(BJ)": {"imaginary_wavenumber_cm⁻¹": 159, "breaking": [{"bond": "O–H", "length_Å": 1.497, "order": 0.21}, {"bond": "As–N", "length_Å": 2.081, "order": 0.58}], "forming": [{"bond": "N–H", "length_Å": 1.086, "order": 0.65}, {"bond": "As–O", "length_Å": 2.349, "order": 0.26}], "moving_hydrogen's_intrinsic_charge_e": 0.32, "centre's_intrinsic_charge_e": 0.94, "atoms_Å": "As 0.000 0.000 0.000; C 2.878 -0.909 -2.752; C 2.375 -0.581 -1.356; N 1.224 0.310 -1.361; C 1.525 1.670 -1.793; C 2.547 2.420 -0.956; H 3.698 -1.628 -2.695; H 3.255 -0.025 -3.269; H 2.084 -1.343 -3.361; H 3.202 -0.161 -0.768; H 2.083 -1.503 -0.855; H 1.867 1.617 -2.834; H 0.605 2.248 -1.786; H 3.527 1.940 -0.960; H 2.188 2.504 0.069; H 2.675 3.430 -1.351; C -3.180 0.352 0.854; C -2.900 0.006 -0.592; N -1.664 0.604 -1.093; C -1.594 0.606 -2.559; C -2.241 1.845 -3.146; H -4.125 -0.097 1.164; H -3.247 1.431 0.993; H -2.397 -0.021 1.517; H -3.727 0.355 -1.219; H -2.829 -1.078 -0.723; H -2.079 -0.301 -2.926; H -0.545 0.546 -2.848; H -1.736 2.744 -2.789; H -2.176 1.825 -4.235; H -3.296 1.919 -2.875; C -1.781 -3.337 0.865; C -0.412 -2.681 0.759; N -0.223 -1.823 -0.387; C -0.358 -2.420 -1.694; C 0.471 -3.678 -1.910; H -2.002 -3.952 -0.011; H -2.572 -2.590 0.959; H -1.825 -3.986 1.742; H -0.239 -2.072 1.654; H 0.357 -3.465 0.786; H -1.410 -2.659 -1.919; H -0.052 -1.668 -2.423; H 0.150 -4.495 -1.262; H 1.530 -3.493 -1.719; H 0.369 -4.018 -2.943; O -0.425 2.306 0.131; H -1.471 1.581 -0.657; H -0.551 2.508 1.059"}}, "rates": {"method": "Transition-state theory for this one path, with no tunnelling or recrossing, for a free precursor molecule in 100 Pa of the co-reactant. It's capped where the step or its reverse would outrun the collisions of hard spheres 5 Å across. Where the two bind by over about 90 kJ/mol, most of the precursor can be held as their complex, and reacts more slowly than this. It's the forward rate alone, in the high-pressure limit, so a small molecule at a reactor's pressure can be far slower, and a surface far faster. The rates aren't checked against measurements, and an error of 10 kJ/mol changes one 8-fold at 300 °C. The methods share their entropies, whose error can be tenfold too, and isn't in the spread.", "200 °C": {"log10_of_the_rate_per_s": {"ωB97M-V": -6.3, "PBE0-D3(BJ)": -5.8, "r²SCAN-D4": -4.5, "ωB97M(2)": -6.4}, "spread_across_methods_in_powers_of_ten": 2.0, "in_ωB97M-V": {"set_by": "the saddle", "ΔH_kJ_per_mol": 68, "log10_of_the_prefactor_of_exp(−ΔH/RT)_per_s": 1.1}}, "300 °C": {"log10_of_the_rate_per_s": {"ωB97M-V": -4.9, "PBE0-D3(BJ)": -4.4, "r²SCAN-D4": -3.4, "ωB97M(2)": -5.0}, "spread_across_methods_in_powers_of_ten": 1.6, "in_ωB97M-V": {"set_by": "the saddle", "ΔH_kJ_per_mol": 68, "log10_of_the_prefactor_of_exp(−ΔH/RT)_per_s": 1.3}}, "400 °C": {"log10_of_the_rate_per_s": {"ωB97M-V": -3.9, "PBE0-D3(BJ)": -3.5, "r²SCAN-D4": -2.6, "ωB97M(2)": -4.0}, "spread_across_methods_in_powers_of_ten": 1.4, "in_ωB97M-V": {"set_by": "the saddle", "ΔH_kJ_per_mol": 68, "log10_of_the_prefactor_of_exp(−ΔH/RT)_per_s": 1.4}}}, "species": [{"species": "As(NEt2)3", "name": "tris(diethylamino)arsine", "formula": "C12H30AsN3", "spin": "singlet", "starts_relaxed": {"by the learned potential": 72, "by DFT, until clearly higher": 2}, "in_PBE0-D3(BJ)": {"bonds_to_the_centre": [{"ligand": "NEt2", "count": 1, "distances_Å": {"As–N": 1.868}, "bond_order": 0.84, "relaxed_force_constant_N_per_m": 277, "ligand's_intrinsic_charge_e": -0.29}, {"ligand": "NEt2", "count": 2, "distances_Å": {"As–N": 1.845}, "bond_order": 0.88, "relaxed_force_constant_N_per_m": 277, "ligand's_intrinsic_charge_e": -0.3}], "angles_degrees": {"N–As–N": [95, 96, 109]}, "centre's_charge_e": {"intrinsic": 0.89, "Bader": 1.49}, "dipole_moment_D": 0.5, "highest_filled_level_eV": -5.53, "orbital_gap_eV": 5.31, "zero_point_energy_kJ_per_mol": 1098.5, "entropy_at_298_K_J_per_mol_K": 643, "strongest_harmonic_infrared_bands_[cm⁻¹,km/mol]": [[1038, 176], [2982, 142], [3048, 181], [3122, 216], [3129, 150]], "atoms_Å": "As 0.000 0.000 0.000; C 3.244 -0.733 -2.370; C 2.535 -0.240 -1.120; N 1.207 0.286 -1.397; C 1.206 1.620 -1.976; C 1.564 2.758 -1.029; H 4.228 -1.134 -2.115; H 3.395 0.069 -3.094; H 2.667 -1.521 -2.855; H 3.170 0.500 -0.611; H 2.427 -1.076 -0.424; H 1.901 1.615 -2.821; H 0.217 1.809 -2.395; H 2.539 2.610 -0.561; H 0.819 2.849 -0.234; H 1.594 3.708 -1.566; C -3.562 0.445 0.478; C -2.441 1.345 -0.021; N -1.458 0.714 -0.876; C -1.924 0.146 -2.123; C -2.663 1.141 -3.001; H -4.272 1.017 1.081; H -3.166 -0.361 1.098; H -4.117 -0.005 -0.347; H -1.907 1.759 0.840; H -2.872 2.207 -0.543; H -2.565 -0.734 -1.958; H -1.045 -0.215 -2.660; H -2.056 2.031 -3.178; H -2.895 0.687 -3.966; H -3.607 1.461 -2.555; C -1.876 -3.212 0.784; C -0.505 -2.573 0.956; N -0.030 -1.830 -0.190; C 0.047 -2.537 -1.448; C 0.993 -3.727 -1.412; H -1.865 -3.986 0.015; H -2.622 -2.469 0.497; H -2.197 -3.680 1.716; H -0.532 -1.884 1.807; H 0.219 -3.354 1.228; H -0.945 -2.878 -1.776; H 0.395 -1.825 -2.196; H 0.655 -4.500 -0.719; H 1.995 -3.418 -1.108; H 1.062 -4.183 -2.402"}}, {"species": "H2O", "name": "water", "formula": "H2O", "smiles": "O", "spin": "singlet"}, {"species": "As(NEt2)2(OH)", "name": "bis(diethylamino)(hydroxy)arsine", "formula": "C8H21AsN2O", "spin": "singlet", "starts_relaxed": {"by the learned potential": 48, "by DFT, until clearly higher": 2}, "in_PBE0-D3(BJ)": {"bonds_to_the_centre": [{"ligand": "NEt2", "count": 1, "distances_Å": {"As–N": 1.865}, "bond_order": 0.85, "relaxed_force_constant_N_per_m": 272, "ligand's_intrinsic_charge_e": -0.29}, {"ligand": "NEt2", "count": 1, "distances_Å": {"As–N": 1.828}, "bond_order": 0.93, "relaxed_force_constant_N_per_m": 309, "ligand's_intrinsic_charge_e": -0.28}, {"ligand": "OH", "count": 1, "distances_Å": {"As–O": 1.799}, "bond_order": 0.79, "relaxed_force_constant_N_per_m": 313, "ligand's_intrinsic_charge_e": -0.44}], "angles_degrees": {"N–As–N": [96], "N–As–O": [94, 105]}, "centre's_charge_e": {"intrinsic": 1.01, "Bader": 1.59}, "dipole_moment_D": 1.97, "highest_filled_level_eV": -5.96, "orbital_gap_eV": 5.72, "zero_point_energy_kJ_per_mol": 769.1, "entropy_at_298_K_J_per_mol_K": 542, "strongest_harmonic_infrared_bands_[cm⁻¹,km/mol]": [[396, 119], [1040, 120], [3048, 122], [3123, 128], [3128, 114]], "atoms_Å": "As 0.000 0.000 0.000; C 1.285 -3.823 -0.297; C 1.517 -2.335 -0.102; N 0.596 -1.526 -0.891; C 0.993 -1.358 -2.281; C 2.165 -0.416 -2.524; H 1.994 -4.403 0.296; H 1.408 -4.116 -1.341; H 0.274 -4.095 0.011; H 2.564 -2.094 -0.332; H 1.373 -2.095 0.954; H 1.231 -2.350 -2.680; H 0.129 -1.001 -2.842; H 3.054 -0.719 -1.970; H 1.912 0.604 -2.224; H 2.426 -0.395 -3.585; C -2.903 2.095 -0.252; C -1.720 1.825 -1.169; N -1.281 0.442 -1.227; C -2.264 -0.539 -1.642; C -2.779 -0.305 -3.051; H -3.128 3.164 -0.229; H -2.688 1.767 0.767; H -3.803 1.577 -0.588; H -0.866 2.425 -0.840; H -1.953 2.171 -2.183; H -3.115 -0.573 -0.947; H -1.783 -1.519 -1.592; H -1.955 -0.259 -3.765; H -3.446 -1.117 -3.348; H -3.343 0.627 -3.130; O -0.877 -0.930 1.266; H -1.247 -1.725 0.871"}}, {"species": "HNEt2", "name": "diethylamine", "formula": "C4H11N", "smiles": "CCNCC", "spin": "singlet"}], "run_times": ["search over shapes, conformers and spins, with the learned potential OrbMol-v2, 4 runs (3 to 46 atoms): 13 to 1,588 s each on 4 vCPUs (AMD EPYC).", "PBE0-D3(BJ) relaxations and vibrations, in the DFT code, 2 runs (33 to 46 atoms): 490 to 854 s each on 16 vCPUs (AMD EPYC).", "single points in four functionals, with PBE0's charges and bond orders, in the DFT code, 2 runs (33 to 46 atoms): 206 to 467 s each on 16 vCPUs (AMD EPYC, Intel Xeon).", "PBE0-D3(BJ) relaxations and vibrations, in the DFT code, 2 runs (3 to 16 atoms): 7 to 40 s each on 4 vCPUs (AMD EPYC).", "single points in four functionals, with PBE0's charges and bond orders, in the DFT code, 2 runs (3 to 16 atoms): 13 to 66 s each on 4 vCPUs (AMD EPYC).", "CCSD(T) in a triple-zeta basis, and MP2 in a quadruple-zeta one, in the DFT code, 2 runs (33 to 46 atoms): 49 to 224 s each on one H200.", "CCSD(T) in a triple-zeta basis, and MP2 in a quadruple-zeta one, in the DFT code (3 atoms): 3 s on 4 vCPUs (AMD EPYC).", "CCSD(T) in a triple-zeta basis, and MP2 in a quadruple-zeta one, in the DFT code (16 atoms): 30 s on 16 vCPUs (AMD EPYC).", "search for the saddle point, with the learned potential OrbMol-v2 (49 atoms): 2,679 s on 4 vCPUs (AMD EPYC).", "PBE0-D3(BJ) saddle search and vibrations, in the DFT code (49 atoms): 341 s on 32 vCPUs (AMD EPYC).", "single points in four functionals, with PBE0's charges and bond orders, in the DFT code (49 atoms): 214 s on 32 vCPUs (AMD EPYC)."]}